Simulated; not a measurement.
{"formula": "CsPdGaF6", "space_group": "P312", "property": "electric field gradients and quadrupole couplings", "method": {"name": "r²SCAN", "program": "dft", "known_error": "In our tests on 74 crystals, none a known magnet or with a U, 83 quadrupole couplings lay typically 10% from the measured ones, but small ones can be far off, and in four salts with nearly degenerate d orbitals Fe's Mössbauer splittings were mostly 1.6 to 3 times too large."}, "notes": ["The gradients are for atoms at rest. Vzz is the tensor's principal value of largest size. A coupling is the size of eQVzz/h, for the isotope's tabulated quadrupole moment Q (Stone, IAEA, INDC(NDS)-0833, 2021).", "The gradients are those of the magnetic state, whose order, uneven filling of the orbitals or slight distortion can give a site a gradient or an asymmetry that the structure's symmetry forbids. Where it makes a site's atoms differ, the largest is given. An NQR line leaves out the hyperfine field of that order, which would split it.", "The remaining notes are on the crystal's structure and ground state.", "r²SCAN can choose the wrong magnetic order, or give one to a crystal that really has none."], "caution": "Some of these results are doubtful; see the notes after them.", "structure": {"cell": {"a": 5.494, "c": 6.465}, "sites": [["Cs", "1a", 0, 0, 0], ["Pd", "1d", "1/3", "2/3", 0.5], ["Ga", "1f", "2/3", "1/3", 0.5], ["F", "6l", 0.3932, 0.0382, 0.6675]], "relaxed_in": "r²SCAN", "starting_structure": "a calculated one from the Alexandria database"}, "values": {"sites": {"Cs": {"Vzz_1e21_V_per_m2": -11.2, "asymmetry": 0.0, "isotope": "133Cs", "quadrupole_coupling_size_MHz": 0.933, "highest_NQR_line_MHz": 0.2}, "Pd": {"Vzz_1e21_V_per_m2": null}, "Ga": {"Vzz_1e21_V_per_m2": 0.64, "asymmetry": 0.0, "Vzz_axis": "along c", "isotope": "69Ga", "quadrupole_coupling_size_MHz": 2.64, "highest_NQR_line_MHz": 1.32}, "F": {"Vzz_1e21_V_per_m2": -8.25, "asymmetry": 0.89}}}, "ground_state": {"method": "r²SCAN", "program": "dft", "energy_above_hull_meV_per_atom": 25, "magnetic_order": "antiferromagnetic"}, "notes_on_the_results": {"notes": ["In 10²¹ V/m², Vzz comes out as +0.59 (asymmetry 0.01) at Pd. That isn't given as a value, since it's what is left of large parts that cancel, on which our codes have disagreed.", "By Löwdin's projections, Ga's p orbital along the axis of Vzz holds 0.36 electrons, and the two across it 0.38 each on average. These counts move charge from anions to cations, so they compare only between sites with like neighbours, and to about 0.03 electron. In our tests an imbalance of under 0.2 electron followed the gradient poorly.", "Where the asymmetry is near 1, Vzz's sign and axis say little.", "The remaining notes are on the crystal's structure and ground state.", "Without a U, the gap in r²SCAN of a compound with moments on an open d shell can be several times too narrow."]}, "run_times": {"this_property": ["r²SCAN single point with electric field gradients (18 atoms, 144 k-points, spin-polarised): 30 s on 16 vCPUs (Intel Xeon).", "r²SCAN single point (18 atoms, 144 k-points, spin-polarised): 66 s on 16 vCPUs (Intel Xeon).", "Together these used 26 vCPU-minutes."]}}